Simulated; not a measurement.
{"material": "amorphous SiO₂/largely crystalline HfO₂ with an oxide layer of 75% P and 25% Ba", "family": "dipole layers between amorphous silica and largely crystalline hafnia", "design": {"dopant": "P", "codopant": "Ba", "share": 25}, "added_cations_1e14_per_cm2": {"Ba": 1.81, "P": 5.44}, "method": "Learned potentials made this structure. NEP89 quenched the two films, and PET-MAD relaxed them, and then, with every mass set to 25 u, melted the middle of the stack at 5000 K, held it at 3200 K for 4.5 ps, cooled it to 1400 K in 9 ps and then to 100 K, and relaxed it. r²SCAN at 500 eV (PAW, Γ point, dipole correction) then relaxed it for up to 12 steps, towards 0.12 eV/Å. Atoms tagged 0 stayed where the potentials put them, and those tagged 2 moved as one body. The undoped stacks' and crystalline oxides' values were calculated beforehand in the DFT code, with the same PAW files. A threshold shift is the vacuum step of a blank, which is the same stack with a layer of HfO₂, less this stack's. In trials with P alone, no chain of bonds joined the silica to the hafnia in 3 of 16 cells. The shift of such a cell is that of two separate faces with the oxide between them, and not of a bonded gate stack.", "check_against_measurements": "This method missed its check: for six elements, differences between mean shifts were 0.32 V off, where 0.25 was allowed and predicting no change gives 0.44. That supports a large change's direction, and not its size. The other quantities are unchecked. No measured shift was compared for Ba. No measured shift was compared for P.", "limits": "There is no silicon channel, gate metal or fixed charge, and the layer was put at the interface by hand. The potentials have no explicit long-range electrostatics. PET-MAD's energies favour large dipoles more than r²SCAN's do, so it probably exaggerates differences between layers. The slab's free faces can set its gap. The melt's height is fixed by an assumed volume for each oxide, which the added thickness mostly repeats.", "note": "This is one small glass. Its step scatters from glass to glass by 0.6 to 1.2 V, depending on the layer, so only the mean of many is a prediction. A state's shares are as the DFT code divides it among the atoms, and another division would give other shares.", "zero_of_the_shifts": "The blank only adds HfO₂ to HfO₂, which should shift nothing, yet its vacuum step lies 0.26 ± 0.05 V from that of the stack with no layer, for an unknown cause. So the zero of these shifts is unsure by about that much, and those from the blank were mostly more negative than the measured ones.", "threshold_shift_of_all_cells_V": {"mean": -0.817, "standard_error": 0.097, "cells": 127, "mean_from_the_stack_with_no_layer": -0.553}, "r2SCAN": {"vacuum_step_hafnia_less_silica_eV": -0.705, "slab_gap_eV": 4.267, "highest_filled_state_shares": {"O": 0.94, "Si": 0.0, "Hf": 0.05, "Ba": 0.0, "P": 0.0}, "lowest_empty_state_shares": {"O": 0.44, "Si": 0.0, "Hf": 0.54, "Ba": 0.01, "P": 0.02}, "threshold_shift_V": -0.888, "largest_force_left_eV_per_angstrom": 0.282, "dopants": {"Ba": {"effective_coordination_number": 4.95, "oxygen_bond_angstrom": 2.694, "share_of_its_oxygens_on_Si": 0.0, "share_of_its_oxygens_on_Hf": 0.44}, "P": {"effective_coordination_number": 3.77, "oxygen_bond_angstrom": 1.536, "share_of_its_oxygens_on_Si": 0.1, "share_of_its_oxygens_on_Hf": 0.43}}, "Si_O_Si_bridges": 47, "oxygens_on_one_Si": 2, "O_O_bonds": 0}, "structure_from_the_learned_potentials": {"cell_angstrom": [10.5, 10.5, 30.0], "elements": "O O O Si O O Si O O Si Si Si O O Si Si O Si O Si O Si Si Si O O Si O Si O O O Si Si O O Si O O Si O O Si O O O O O O O O O O Si O Si Si O O Si O O O O O O O O Si O O O O O O O Hf Hf Hf Hf Hf Hf O Hf O Hf O O O O Hf O Hf O O O Hf O O Hf O O O O O O Hf Hf O O O O Hf Hf O O O O O O O O O O Hf O O O O O Hf Hf Hf Hf O Hf O Hf O O O O O Hf Ba O O O O P O O O O P O O O O O P O O O O P P Ba P", "tags": "1001000010000011101111011111001000101000010000101111001100011000011101012112222121111112122211222211221111112121212121112122212122112222121212211111111111111111111111111", "positions_angstrom": [[1.373, 10.27, 12.564], [1.394, 6.51, 7.35], [8.62, 4.161, 5.092], [0.417, 6.533, 10.926], [8.257, 10.079, 8.632], [5.277, 7.773, 5.564], [3.845, 8.242, 6.132], [9.301, 0.424, 6.53], [5.014, 8.387, 10.061], [4.896, 7.31, 8.842], [1.675, 0.043, 8.718], [8.517, 4.153, 8.22], [9.757, 8.275, 7.264], [2.667, 0.768, 7.681], [8.388, 9.984, 10.266], [7.024, 2.262, 10.976], [5.677, 2.327, 11.906], [6.628, 7.547, 6.418], [4.263, 5.968, 9.532], [2.665, 0.213, 11.736], [4.046, 2.22, 9.838], [7.316, 7.596, 12.083], [4.367, 3.67, 6.135], [4.568, 8.298, 11.621], [9.935, 9.968, 10.786], [9.825, 5.493, 11.536], [8.348, 4.963, 11.127], [0.53, 7.823, 11.924], [2.022, 5.938, 5.967], [6.277, 7.185, 7.985], [7.802, 8.583, 10.883], [3.202, 4.806, 6.0], [3.911, 0.792, 6.67], [8.727, 9.536, 7.182], [6.536, 2.595, 9.452], [3.847, 7.892, 7.736], [0.097, 9.377, 12.157], [3.892, 2.138, 5.712], [4.679, 3.568, 7.724], [0.535, 7.675, 8.07], [0.061, 2.708, 6.261], [8.028, 3.418, 11.535], [7.195, 4.681, 5.763], [7.486, 8.92, 6.35], [1.434, 8.998, 8.314], [0.747, 5.16, 5.25], [8.28, 7.574, 13.378], [3.81, 9.864, 5.889], [10.478, 7.097, 9.478], [7.656, 0.772, 10.949], [5.868, 8.146, 12.566], [3.144, 1.698, 12.187], [7.202, 4.192, 7.3], [10.064, 4.243, 5.912], [7.234, 6.043, 11.624], [3.401, 5.689, 10.907], [5.148, 2.332, 8.653], [7.341, 6.294, 5.701], [0.371, 0.977, 8.517], [4.167, 2.681, 11.388], [2.314, 0.078, 10.183], [2.702, 7.331, 5.378], [9.688, 4.899, 7.363], [8.979, 2.593, 8.337], [5.714, 4.137, 5.285], [1.798, 5.711, 10.722], [3.838, 4.257, 11.521], [8.267, 4.993, 9.53], [9.943, 1.676, 7.385], [3.689, 6.97, 11.866], [5.21, 1.019, 7.666], [3.873, 9.674, 12.121], [10.006, 0.838, 24.908], [3.25, 5.367, 14.617], [1.11, 0.423, 20.032], [1.257, 3.231, 22.892], [3.009, 4.648, 23.373], [1.257, 1.986, 24.48], [8.262, 7.23, 24.483], [9.968, 5.228, 19.392], [6.509, 4.649, 23.372], [7.935, 2.801, 20.813], [10.393, 2.414, 18.777], [8.146, 8.442, 20.778], [5.588, 6.201, 15.312], [3.124, 0.352, 19.392], [4.73, 6.771, 19.451], [8.268, 8.48, 22.9], [9.537, 1.584, 20.96], [1.258, 5.759, 23.093], [10.009, 9.894, 23.386], [1.26, 8.48, 22.9], [0.92, 2.561, 20.724], [8.493, 9.314, 19.055], [10.012, 8.527, 24.862], [3.008, 8.528, 24.856], [8.258, 1.983, 24.478], [3.006, 3.281, 24.848], [6.022, 0.489, 17.114], [6.683, 5.765, 19.598], [10.007, 3.279, 24.853], [4.757, 0.51, 23.089], [0.028, 5.038, 17.426], [10.023, 9.297, 21.148], [6.55, 9.59, 21.316], [3.003, 7.314, 21.217], [4.874, 8.381, 20.78], [1.025, 3.364, 17.456], [4.76, 5.763, 23.085], [6.742, 5.945, 17.51], [6.506, 3.28, 24.844], [4.514, 4.323, 18.89], [3.006, 9.897, 23.382], [4.715, 3.008, 20.798], [3.013, 6.086, 24.901], [6.536, 7.16, 21.031], [8.26, 0.506, 23.094], [10.071, 4.216, 21.169], [0.96, 6.763, 19.715], [2.434, 8.974, 18.928], [3.008, 0.84, 24.904], [6.325, 4.452, 21.127], [1.256, 0.508, 23.095], [4.755, 3.236, 22.889], [6.508, 9.897, 23.381], [6.274, 1.928, 21.282], [6.51, 6.086, 24.9], [3.623, 7.769, 15.501], [8.264, 3.231, 22.892], [8.26, 5.759, 23.089], [9.662, 0.354, 19.262], [2.929, 5.862, 19.901], [4.756, 1.986, 24.474], [4.761, 7.232, 24.479], [10.009, 6.084, 24.905], [10.01, 4.646, 23.377], [3.806, 5.82, 17.055], [1.26, 7.231, 24.484], [3.306, 4.564, 21.292], [6.511, 8.528, 24.853], [3.2, 9.798, 21.239], [4.759, 8.485, 22.897], [6.506, 0.84, 24.902], [1.468, 8.621, 20.681], [4.951, 10.019, 15.069], [0.683, 1.915, 16.039], [2.927, 2.013, 20.673], [7.405, 9.594, 14.617], [9.395, 8.217, 15.499], [3.987, 6.32, 15.446], [1.571, 4.152, 19.369], [2.296, 1.126, 17.68], [8.103, 4.178, 19.307], [8.595, 6.652, 19.754], [6.014, 0.675, 18.597], [5.201, 9.904, 19.201], [7.4, 1.168, 19.125], [3.066, 3.456, 16.977], [1.899, 10.136, 15.692], [7.67, 4.723, 15.4], [6.568, 5.247, 16.177], [9.6, 9.622, 13.41], [4.899, 1.726, 19.018], [0.098, 10.398, 17.441], [5.487, 4.009, 16.544], [8.632, 8.786, 14.357], [1.239, 0.595, 16.633], [0.988, 7.814, 16.739], [4.211, 4.313, 17.384]]}, "structure_after_r2SCAN": {"cell_angstrom": [10.5, 10.5, 30.0], "elements": "O O O Si O O Si O O Si Si Si O O Si Si O Si O Si O Si Si Si O O Si O Si O O O Si Si O O Si O O Si O O Si O O O O O O O O O O Si O Si Si O O Si O O O O O O O O Si O O O O O O O Hf Hf Hf Hf Hf Hf O Hf O Hf O O O O Hf O Hf O O O Hf O O Hf O O O O O O Hf Hf O O O O Hf Hf O O O O O O O O O O Hf O O O O O Hf Hf Hf Hf O Hf O Hf O O O O O Hf Ba O O O O P O O O O P O O O O O P O O O O P P Ba P", "tags": "1001000010000011101111011111001000101000010000101111001100011000011101012112222121111112122211222211221111112121212121112122212122112222121212211111111111111111111111111", "positions_angstrom": [[1.386, 10.267, 12.551], [1.394, 6.51, 7.35], [8.62, 4.161, 5.092], [0.435, 6.531, 10.927], [8.257, 10.079, 8.632], [5.277, 7.773, 5.564], [3.845, 8.242, 6.132], [9.301, 0.424, 6.53], [5.04, 8.376, 10.065], [4.896, 7.31, 8.842], [1.675, 0.043, 8.718], [8.517, 4.153, 8.22], [9.757, 8.275, 7.264], [2.667, 0.768, 7.681], [8.413, 9.98, 10.259], [7.032, 2.25, 10.967], [5.685, 2.301, 11.891], [6.628, 7.547, 6.418], [4.263, 5.97, 9.531], [2.69, 0.204, 11.74], [4.047, 2.234, 9.832], [7.376, 7.589, 12.08], [4.367, 3.67, 6.135], [4.629, 8.305, 11.64], [9.977, 9.977, 10.72], [9.836, 5.486, 11.515], [8.354, 4.961, 11.126], [0.549, 7.835, 11.897], [2.022, 5.938, 5.967], [6.277, 7.185, 7.985], [7.858, 8.568, 10.869], [3.202, 4.806, 6.0], [3.911, 0.792, 6.67], [8.727, 9.536, 7.182], [6.543, 2.585, 9.443], [3.847, 7.892, 7.736], [0.118, 9.392, 12.103], [3.892, 2.138, 5.712], [4.679, 3.568, 7.724], [0.535, 7.675, 8.07], [0.061, 2.708, 6.261], [8.029, 3.414, 11.525], [7.195, 4.681, 5.763], [7.486, 8.92, 6.35], [1.434, 8.998, 8.314], [0.747, 5.16, 5.25], [8.398, 7.5, 13.321], [3.81, 9.864, 5.889], [10.497, 7.074, 9.469], [7.674, 0.762, 10.948], [5.949, 8.189, 12.571], [3.137, 1.704, 12.168], [7.202, 4.192, 7.3], [10.064, 4.243, 5.912], [7.234, 6.045, 11.601], [3.438, 5.696, 10.928], [5.148, 2.332, 8.653], [7.341, 6.294, 5.701], [0.371, 0.977, 8.517], [4.176, 2.674, 11.387], [2.323, 0.073, 10.18], [2.702, 7.331, 5.378], [9.688, 4.899, 7.363], [8.979, 2.593, 8.337], [5.714, 4.137, 5.285], [1.833, 5.733, 10.757], [3.867, 4.256, 11.533], [8.266, 4.989, 9.528], [9.943, 1.676, 7.385], [3.773, 6.959, 11.896], [5.21, 1.019, 7.666], [3.903, 9.672, 12.092], [11.021, 0.909, 24.883], [3.712, 5.447, 14.97], [2.085, 0.648, 19.88], [2.272, 3.302, 22.867], [4.024, 4.72, 23.348], [2.271, 2.057, 24.455], [9.277, 7.302, 24.458], [10.932, 5.299, 19.376], [7.524, 4.721, 23.347], [8.939, 2.909, 20.814], [11.37, 2.613, 18.68], [9.173, 8.524, 20.746], [6.112, 6.316, 15.438], [4.059, 0.386, 19.354], [5.732, 6.831, 19.444], [9.283, 8.551, 22.875], [10.544, 1.696, 20.889], [2.273, 5.83, 23.068], [11.024, 9.966, 23.361], [2.275, 8.551, 22.874], [1.941, 2.671, 20.674], [9.623, 9.35, 18.994], [11.027, 8.598, 24.837], [4.023, 8.6, 24.831], [9.273, 2.055, 24.453], [4.021, 3.352, 24.823], [6.938, 0.627, 17.079], [7.658, 5.828, 19.57], [11.022, 3.351, 24.828], [5.772, 0.581, 23.064], [0.976, 5.217, 17.392], [11.047, 9.399, 21.155], [7.574, 9.662, 21.266], [4.015, 7.357, 21.202], [5.887, 8.439, 20.759], [1.995, 3.558, 17.392], [5.775, 5.834, 23.06], [7.616, 6.042, 17.45], [7.52, 3.351, 24.819], [5.665, 4.307, 18.956], [4.021, 9.968, 23.357], [5.716, 3.038, 20.809], [4.028, 6.157, 24.876], [7.556, 7.235, 20.994], [9.275, 0.578, 23.068], [11.067, 4.306, 21.15], [1.92, 6.795, 19.773], [3.314, 9.009, 18.945], [4.022, 0.911, 24.879], [7.354, 4.525, 21.126], [2.27, 0.579, 23.07], [5.77, 3.308, 22.864], [7.522, 9.969, 23.356], [7.313, 1.995, 21.274], [7.524, 6.158, 24.875], [4.143, 7.782, 15.964], [9.278, 3.302, 22.866], [9.275, 5.831, 23.064], [10.627, 0.504, 19.176], [3.924, 5.934, 19.858], [5.771, 2.057, 24.449], [5.776, 7.304, 24.454], [11.023, 6.156, 24.88], [11.024, 4.717, 23.352], [4.564, 5.704, 17.32], [2.274, 7.303, 24.459], [4.299, 4.629, 21.252], [7.526, 8.6, 24.828], [4.182, 9.856, 21.194], [5.774, 8.556, 22.872], [7.52, 0.911, 24.877], [2.443, 8.602, 20.687], [5.356, 10.091, 15.372], [1.817, 2.055, 16.02], [3.922, 2.078, 20.655], [7.68, 9.294, 14.907], [9.925, 8.078, 15.217], [4.542, 6.363, 15.76], [2.575, 4.255, 19.304], [3.47, 0.788, 17.407], [9.083, 4.261, 19.268], [9.576, 6.735, 19.691], [6.982, 0.703, 18.564], [6.2, 9.888, 19.121], [8.382, 1.181, 19.076], [4.106, 3.268, 17.184], [2.534, 10.162, 15.388], [8.304, 5.044, 15.141], [7.298, 5.425, 16.106], [9.538, 9.644, 13.284], [5.871, 1.715, 19.072], [1.028, 10.583, 17.345], [6.368, 4.094, 16.516], [8.876, 8.639, 14.331], [2.209, 0.635, 16.487], [1.422, 7.93, 16.706], [5.184, 4.236, 17.508]]}, "run_times": ["melt and quench of 2 cells with the learned potential PET-MAD, 64 runs (169 atoms): 2,009 to 7,471 s each on 4 vCPUs (AMD EPYC, Intel Xeon).", "r²SCAN relaxation, 128 runs (169 atoms): 152 to 1,384 s each on 16 vCPUs (AMD EPYC, Intel Xeon).", "HSE06 single point, 4 runs (169 atoms): 619 to 763 s each on 16 vCPUs (AMD EPYC)."]}